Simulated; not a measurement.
{"material": "ScIr₂ on AlGaN₂(10-10)", "family": "contacts to nitride semiconductors", "design": {"semiconductor": "AlGaN2", "face": "(10-10)", "contact": "ScIr2"}, "name": "ScIr₂ on AlGaN₂(10-10)", "semiconductor": "AlGaN2", "semiconductor_face": "(10-10)", "contact": "ScIr2", "contact_structure": "relaxed from COD 2310175", "contact_space_group": "Fd-3m", "spin": "none, so any magnetic order is left out", "terminating_element": null, "segregated_element": null, "method": "Periodic cells of alternating semiconductor and contact, each with two interfaces and its own orientation of the contact, which takes the strain. The learned potential PET-MAD chose each cell's endings and arrangement. Our DFT code then relaxed all but the semiconductor's middle in r²SCAN (PAW, 480 eV). A barrier joins r²SCAN's Fermi level to the bulk's HSE06 band edges through the electrostatic potential in that middle, with spin–orbit coupling in the valence edge. It is the named face's, and the interface energy is the mean of that face's and the opposite one's. The interface energy is against the bulk semiconductor and the strained contact, whose strain energy is the learned potential's, at the chemical potentials given, which are in the middle of any range that is left free, and against the pure element for any added atoms. That with no reservoir has each cell at the potentials that favour it least, of those that the two crystals allow with the difference between the two mixed elements held as given. A relaxation has settled once its forces are under 0.12 eV/Å and the next step promises under 0.03 eV, or once they are under 0.35 eV/Å and two steps have gained under 0.03 eV.", "check_against_measurements": {"summary": "This method failed its comparison with measurements on such contacts. Against published electron barriers of 13 contacts on GaN and AlN, it was 1.16 eV off (root mean square), though studies of n-type and p-type layers differ by more than that among themselves. Within one study, the difference between two contacts was 1.00 eV off, which is worse than the 0.42 eV of predicting none. AlGaN₂, BN, most compounds and interface energies are unchecked. That comparison came before the search was made to favour stoichiometric faces, and a rerun of most of its cases was still worse than predicting none. The calculated gaps of GaN and AlN are 3.15 and 5.61 eV, against a measured 3.43 (Liu et al., MRS Proceedings) and 6.02 (Physical Review B 82, 075208, 2010). So these values are this method's, and aren't known to be a real contact's.", "properties": {}}, "notes": ["with one cell, the barrier is that of the arrangement found, and another search could give a different one", "this face is nonpolar, but the ordered crystal's two sides differ, so the barrier is one side's, and is rough, as the potential's slope in the semiconductor's middle is followed in a straight line to the face", "every interface is clean and at 0 K; the search lets the outer 3 to 4 Å of each crystal mix, which for a reactive metal can take up most or all of the contact, as that may be only 11 Å thick", "the search is short and can miss the lowest arrangement, and the barriers have no image lowering or band bending", "the k-mesh is shifted to leave out the zone's centre, so states at a band's very edge aren't sampled; a negative barrier means that the Fermi level lies in the band, and its size is rough", "VASP supplied the band edges' small steps from the k-mesh to the true extrema, and the spin–orbit shift", "the two mixed elements' chemical potentials differ as the energies of formation of AlN and GaN do, or as nearly as the contact allows", "in choosing the cells, any more or less N than a stoichiometric face has was priced at whichever end of the semiconductor's range of chemical potentials favours it least", "AlGaN₂ is an ordered crystal, which stands for the alloy with equal parts"], "electron_barrier_eV": 2.15, "hole_barrier_eV": 2.04, "hse06_band_gap_eV": 4.18, "interface_energy_J_per_m2": 1.1, "interface_energy_with_no_reservoir_J_per_m2": 2.04, "values_are": "means over the cells", "cells_without_a_result": 0, "barrier_standard_error_eV": 0.27, "barrier_standard_error_is": "from the 0.27 eV by which such a contact's cells usually scatter", "chemical_potentials_against_the_elements_eV": {"Al": -2.6, "Ga": -0.65, "N": -0.65, "Sc": -1.24, "Ir": -0.62}, "cells": [{"contact_face": "(111)", "contact_strains_percent": [4.7, -2.0], "area_angstrom2": 48.1, "formula": "Al26Ga26Ir26N53Sc17", "electron_barrier_eV": 2.15, "hole_barrier_eV": 2.04, "interface_energy_J_per_m2": 1.1, "rough_electron_barrier_at_the_opposite_face_eV": 1.79, "k_mesh": [6, 4, 1], "largest_force_eV_per_angstrom": 0.076, "relaxation_settled": true, "thickest_mixed_layer_angstrom": 0.3, "contact_atoms": 43, "contact_atoms_over_3.6_angstrom_from_the_semiconductors": 30, "structure_from_the_learned_potential": {"lattice_angstrom": [[0.0, 5.098, 0.0], [-9.436, 0.0, 0.0], [3.461, -0.064, 39.373]], "species": ["Ir", "Ir", "Ir", "Ir", "Ir", "Ir", "Sc", "Sc", "Ir", "Sc", "Sc", "Ir", "N", "Sc", "Al", "Al", "N", "Ga", "Ga", "N", "Ga", "N", "N", "N", "Al", "N", "Al", "N", "Al", "Ga", "N", "Ga", "N", "Ga", "N", "Al", "N", "Al", "N", "Al", "N", "Ga", "N", "Ga", "N", "Ga", "N", "Al", "N", "Al", "N", "Al", "N", "Ga", "N", "Ga", "N", "Ga", "N", "Al", "N", "Al", "N", "Al", "N", "Ga", "N", "Ga", "N", "Ga", "N", "Al", "N", "Al", "N", "Al", "N", "Ga", "N", "Ga", "N", "Ga", "N", "Al", "N", "Al", "N", "Al", "N", "Ga", "N", "Ga", "N", "Ga", "N", "Al", "Al", "Al", "N", "N", "N", "N", "Ga", "N", "Ga", "N", "Ga", "Al", "N", "N", "Al", "Al", "N", "N", "N", "Ga", "Ga", "N", "Sc", "Sc", "Ir", "Ir", "Sc", "Sc", "Ir", "Ir", "Ir", "Ir", "Ir", "Ir", "Sc", "Sc", "Ir", "Ir", "Sc", "Sc", "Ir", "Ir", "Ir", "Ir", "Ir", "Ir", "Sc", "Sc", "Ir", "Ir", "Sc", "Sc"], "cartesian_positions_angstrom": [[-2.216, 4.42, -15.598], [-2.589, 1.841, -15.54], [-6.991, 1.951, -15.454], [-4.826, 3.358, -15.507], [-0.095, 0.862, -15.332], [-7.311, 4.45, -15.225], [-4.855, 0.605, -14.121], [-0.189, 3.28, -13.887], [-1.904, 0.548, -13.349], [-7.851, 0.97, -13.189], [-3.306, 3.118, -13.154], [-6.208, 3.224, -12.913], [-0.033, 2.915, -11.652], [-0.249, 4.99, -11.267], [-6.153, 5.019, -11.238], [-3.137, 0.064, -11.173], [-3.125, 3.294, -11.157], [-7.756, 2.594, -10.71], [-4.791, 2.586, -10.554], [-7.777, 0.59, -10.561], [-1.576, 2.518, -10.415], [-4.715, 0.632, -10.346], [-1.71, 0.648, -10.153], [-7.854, 3.21, -8.801], [-7.845, 5.114, -8.673], [-4.754, 3.218, -8.675], [-4.717, 5.11, -8.558], [-1.539, 3.219, -8.597], [-1.597, 5.095, -8.451], [-6.312, 2.554, -7.762], [-6.314, 0.586, -7.726], [-9.394, 2.546, -7.748], [-9.391, 0.58, -7.713], [-3.163, 2.549, -7.734], [-3.179, 0.587, -7.633], [-6.297, 0.01, -5.899], [-6.299, 3.209, -5.936], [-3.155, 0.002, -5.852], [-3.149, 3.21, -5.912], [-9.419, 0.006, -5.887], [-9.423, 3.208, -5.927], [-7.864, 2.55, -4.994], [-7.864, 0.584, -4.994], [-4.718, 2.55, -4.994], [-4.718, 0.584, -4.994], [-1.573, 2.55, -4.994], [-1.573, 0.584, -4.994], [-4.718, 0.012, -3.178], [-4.718, 3.217, -3.178], [-1.573, 0.012, -3.178], [-1.573, 3.217, -3.178], [-7.864, 0.012, -3.178], [-7.864, 3.217, -3.178], [-6.291, 2.55, -2.27], [-6.291, 0.584, -2.27], [-3.145, 2.55, -2.27], [-3.145, 0.584, -2.27], [-9.436, 2.55, -2.27], [-9.436, 0.584, -2.27], [-3.145, 0.012, -0.454], [-3.145, 3.217, -0.454], [-9.436, 0.012, -0.454], [-9.436, 3.217, -0.454], [-6.291, 0.012, -0.454], [-6.291, 3.217, -0.454], [-4.718, 2.55, 0.454], [-4.718, 0.584, 0.454], [-1.573, 2.55, 0.454], [-1.573, 0.584, 0.454], [-7.864, 2.55, 0.454], [-7.864, 0.584, 0.454], [-1.573, 0.012, 2.27], [-1.573, 3.217, 2.27], [-7.864, 0.012, 2.27], [-7.864, 3.217, 2.27], [-4.718, 0.012, 2.27], [-4.718, 3.217, 2.27], [-3.145, 2.55, 3.178], [-3.145, 0.584, 3.178], [-9.436, 2.55, 3.178], [-9.436, 0.584, 3.178], [-6.291, 2.55, 3.178], [-6.291, 0.584, 3.178], [-9.436, 0.012, 4.994], [-9.436, 3.217, 4.994], [-6.291, 0.012, 4.994], [-6.291, 3.217, 4.994], [-3.145, 0.012, 4.994], [-3.145, 3.217, 4.994], [-1.573, 2.551, 5.892], [-1.577, 0.59, 5.897], [-7.858, 2.552, 5.901], [-7.856, 0.588, 5.904], [-4.723, 2.552, 5.9], [-4.722, 0.588, 5.904], [-1.586, 5.115, 7.707], [-4.726, 5.115, 7.717], [-7.84, 5.11, 7.714], [-1.575, 3.219, 7.712], [-4.736, 3.221, 7.723], [-7.844, 3.214, 7.728], [-9.427, 0.59, 8.571], [-9.433, 2.544, 8.587], [-3.17, 0.597, 8.619], [-3.155, 2.552, 8.6], [-6.275, 0.586, 8.672], [-6.284, 2.553, 8.665], [-0.008, 5.114, 10.362], [-3.156, 3.254, 10.389], [-9.426, 3.234, 10.423], [-3.165, 5.138, 10.451], [-6.257, 5.115, 10.505], [-6.309, 3.228, 10.518], [-1.556, 0.641, 11.163], [-7.885, 0.612, 11.224], [-7.886, 2.543, 11.32], [-1.569, 2.604, 11.309], [-4.718, 0.51, 11.564], [-4.646, 2.681, 11.659], [-1.446, 0.462, 13.191], [-8.03, 0.628, 13.263], [-2.596, 3.061, 13.512], [-4.8, 0.34, 13.765], [-9.175, 3.005, 14.126], [-4.698, 2.929, 15.176], [-6.933, 4.3, 15.173], [0.079, 0.382, 15.611], [-7.107, 1.742, 15.563], [-2.598, 4.447, 15.692], [-2.202, 1.892, 15.722], [-4.695, 0.572, 16.991], [-9.424, 3.062, 17.209], [-1.4, 0.465, 17.699], [-6.082, 3.137, 17.496], [-3.136, 3.111, 18.172], [-7.7, 0.546, 18.048], [-0.476, 1.659, 19.738], [-5.412, 4.529, 19.629], [-3.06, 0.679, 19.755], [-7.764, 3.203, 19.567], [-0.964, 4.188, 19.805], [-5.428, 1.972, 19.814], [-3.079, 3.173, 21.322], [-7.659, 0.597, 21.232], [-9.166, 3.157, 21.771], [-4.524, 0.569, 21.903], [-1.349, 0.594, 22.229], [-6.057, 3.171, 22.357]]}, "structure_relaxed_in_r2scan": {"lattice_angstrom": [[0.0, 5.098, 0.0], [-9.436, 0.0, 0.0], [3.478, -0.02, 39.404]], "species": ["Ir", "Ir", "Ir", "Ir", "Ir", "Ir", "Sc", "Sc", "Ir", "Sc", "Sc", "Ir", "N", "Sc", "Al", "Al", "N", "Ga", "Ga", "N", "Ga", "N", "N", "N", "Al", "N", "Al", "N", "Al", "Ga", "N", "Ga", "N", "Ga", "N", "Al", "N", "Al", "N", "Al", "N", "Ga", "N", "Ga", "N", "Ga", "N", "Al", "N", "Al", "N", "Al", "N", "Ga", "N", "Ga", "N", "Ga", "N", "Al", "N", "Al", "N", "Al", "N", "Ga", "N", "Ga", "N", "Ga", "N", "Al", "N", "Al", "N", "Al", "N", "Ga", "N", "Ga", "N", "Ga", "N", "Al", "N", "Al", "N", "Al", "N", "Ga", "N", "Ga", "N", "Ga", "N", "Al", "Al", "Al", "N", "N", "N", "N", "Ga", "N", "Ga", "N", "Ga", "Al", "N", "N", "Al", "Al", "N", "N", "N", "Ga", "Ga", "N", "Sc", "Sc", "Ir", "Ir", "Sc", "Sc", "Ir", "Ir", "Ir", "Ir", "Ir", "Ir", "Sc", "Sc", "Ir", "Ir", "Sc", "Sc", "Ir", "Ir", "Ir", "Ir", "Ir", "Ir", "Sc", "Sc", "Ir", "Ir", "Sc", "Sc"], "cartesian_positions_angstrom": [[-2.239, 4.442, -15.742], [-2.458, 1.872, -15.574], [-6.976, 1.88, -15.447], [-4.82, 3.244, -15.481], [-0.08, 0.758, -15.271], [-7.245, 4.375, -15.315], [-4.798, 0.54, -14.14], [-0.186, 3.163, -13.86], [-2.043, 0.47, -13.42], [-7.703, 0.808, -13.238], [-3.294, 3.073, -13.127], [-6.173, 3.183, -12.814], [-0.057, 2.98, -11.653], [-0.311, 5.132, -11.388], [-6.111, 5.085, -11.245], [-3.132, 0.084, -11.191], [-3.128, 3.296, -11.128], [-7.763, 2.602, -10.748], [-4.808, 2.583, -10.562], [-7.786, 0.59, -10.591], [-1.564, 2.558, -10.391], [-4.689, 0.642, -10.309], [-1.692, 0.663, -10.138], [-7.853, 3.211, -8.816], [-7.854, 5.118, -8.705], [-4.757, 3.223, -8.668], [-4.711, 5.112, -8.549], [-1.542, 3.226, -8.57], [-1.585, 5.1, -8.448], [-6.318, 2.555, -7.771], [-6.32, 0.589, -7.727], [-9.384, 2.549, -7.754], [-9.383, 0.586, -7.705], [-3.169, 2.549, -7.738], [-3.17, 0.592, -7.624], [-6.301, 0.011, -5.909], [-6.3, 3.208, -5.933], [-3.154, 0.003, -5.854], [-3.15, 3.211, -5.906], [-9.417, 0.008, -5.893], [-9.422, 3.209, -5.922], [-7.864, 2.55, -4.994], [-7.864, 0.584, -4.994], [-4.718, 2.55, -4.994], [-4.718, 0.584, -4.994], [-1.573, 2.55, -4.994], [-1.573, 0.584, -4.994], [-4.718, 0.012, -3.178], [-4.718, 3.217, -3.178], [-1.573, 0.012, -3.178], [-1.573, 3.217, -3.178], [-7.864, 0.012, -3.178], [-7.864, 3.217, -3.178], [-6.291, 2.55, -2.27], [-6.291, 0.584, -2.27], [-3.145, 2.55, -2.27], [-3.145, 0.584, -2.27], [-9.436, 2.55, -2.27], [-9.436, 0.584, -2.27], [-3.145, 0.012, -0.454], [-3.145, 3.217, -0.454], [-9.436, 0.012, -0.454], [-9.436, 3.217, -0.454], [-6.291, 0.012, -0.454], [-6.291, 3.217, -0.454], [-4.718, 2.55, 0.454], [-4.718, 0.584, 0.454], [-1.573, 2.55, 0.454], [-1.573, 0.584, 0.454], [-7.864, 2.55, 0.454], [-7.864, 0.584, 0.454], [-1.573, 0.012, 2.27], [-1.573, 3.217, 2.27], [-7.864, 0.012, 2.27], [-7.864, 3.217, 2.27], [-4.718, 0.012, 2.27], [-4.718, 3.217, 2.27], [-3.145, 2.55, 3.178], [-3.145, 0.584, 3.178], [-9.436, 2.55, 3.178], [-9.436, 0.584, 3.178], [-6.291, 2.55, 3.178], [-6.291, 0.584, 3.178], [-9.436, 0.012, 4.994], [-9.436, 3.217, 4.994], [-6.291, 0.012, 4.994], [-6.291, 3.217, 4.994], [-3.145, 0.012, 4.994], [-3.145, 3.217, 4.994], [-1.572, 2.549, 5.891], [-1.577, 0.59, 5.891], [-7.858, 2.551, 5.909], [-7.855, 0.587, 5.903], [-4.726, 2.55, 5.902], [-4.723, 0.588, 5.9], [-1.586, 5.114, 7.707], [-4.73, 5.112, 7.719], [-7.84, 5.108, 7.723], [-1.572, 3.219, 7.7], [-4.748, 3.219, 7.715], [-7.844, 3.211, 7.732], [-9.428, 0.591, 8.564], [-9.437, 2.543, 8.598], [-3.171, 0.6, 8.606], [-3.159, 2.551, 8.58], [-6.274, 0.585, 8.678], [-6.286, 2.551, 8.684], [-0.007, 5.114, 10.365], [-3.172, 3.258, 10.344], [-9.436, 3.236, 10.415], [-3.162, 5.142, 10.443], [-6.259, 5.112, 10.523], [-6.316, 3.223, 10.532], [-1.558, 0.649, 11.158], [-7.886, 0.602, 11.235], [-7.911, 2.525, 11.338], [-1.593, 2.627, 11.321], [-4.708, 0.515, 11.564], [-4.621, 2.706, 11.651], [-1.386, 0.478, 13.194], [-8.052, 0.675, 13.286], [-2.593, 3.118, 13.497], [-4.711, 0.341, 13.781], [-9.14, 3.019, 14.165], [-4.618, 2.98, 15.278], [-6.864, 4.35, 15.226], [0.118, 0.405, 15.683], [-7.055, 1.771, 15.589], [-2.497, 4.428, 15.739], [-2.15, 1.905, 15.642], [-4.667, 0.557, 16.97], [-9.432, 3.122, 17.228], [-1.571, 0.644, 17.727], [-6.143, 3.161, 17.544], [-3.113, 3.13, 18.186], [-7.666, 0.561, 18.071], [-0.309, 1.644, 19.707], [-5.212, 4.458, 19.662], [-2.975, 0.681, 19.847], [-7.662, 3.223, 19.674], [-0.825, 4.213, 19.718], [-5.401, 1.904, 19.798], [-3.014, 3.149, 21.338], [-7.587, 0.567, 21.21], [-9.338, 3.113, 21.794], [-4.543, 0.599, 21.945], [-1.289, 0.596, 22.194], [-6.017, 3.177, 22.369]]}}], "notes_on_the_results": {"notes": ["the search could add or remove atoms at the chemical potentials given, as if from a reservoir, and the interface energy includes what that gained; had the two crystals been their only source, with pure elements left over or the alloy's proportions shifted, the same cells would give 2.04 J/m², or less if those elements reacted in turn"]}, "run_times": ["structure search with the learned potential PET-MAD (148 atoms): 647 s on 16 vCPUs (AMD EPYC).", "r²SCAN relaxation in our DFT code (148 atoms): 288 s on 16 vCPUs (AMD EPYC).", "r²SCAN single point in our DFT code (148 atoms): 705 s on 16 vCPUs (AMD EPYC)."]}